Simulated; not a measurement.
{"formula": "CaScIrO6", "space_group": "P-31c", "property": "lattice thermal conductivity", "of": {"temperature_K": 300}, "method": {"name": "the phonons' Boltzmann equation with three-phonon, four-phonon and isotope scattering but none by electrons or spins, and wave-like tunnelling between branches, on forces from r²SCAN", "program": "The DFT code, phono3py 4.13 and FourPhonon 1.3, with our own scripts for the force constants", "known_error": "In our test on six metals, against the lattice's part in published calculations that have the electrons' scattering, three came within 15% and three were about 2 to 4 times too high, and four carbides and nitrides that we checked for their high values were 4 to 9 times too high."}, "notes": ["The crystal is taken as perfectly ordered, and any mixing of its elements on one kind of site, as in a solid solution, would usually lower the conductivity, and greatly if their masses differ widely.", "The conductivity is a mean over directions, for the perfect lattice as it is at 0 K, whether or not that survives to this temperature.", "The force constants were fitted to the forces in 78 randomly displaced supercells, without the long-range forces of Born charges, which need a gap.", "The forces are those of the ferromagnetic state that was calculated, at 0 K. Heat that the spins carry is left out, and so is their scattering of phonons. That scattering would lower the lattice's part, above all where the spins are disordered.", "In r²SCAN the crystal has no gap, or one of under 0.1 eV. Heat that electrons carry, which is most of a good metal's, is left out, and so is their scattering of phonons. In our test, InAs, InSb and black phosphorus, whose calculated gaps are under 0.1 eV, came within 13% of their measured conductivities. Cu, TiC and θ-TaN came within 15% of the lattice's part in published calculations that have that scattering, but W was 4 times as high. Al was about 2 to 3.5 times as high as published even without it. TiN, HfN, TaC and NbC, which were checked for their high values, were 4 to 9 times as high as published lattice parts.", "The strongest bonds set the cubic forces' share, which says little of a loosely held atom.", "The carriers' medians are weighted by the heat that each mode carries, and that of the free path needn't be the product of the other two. These medians follow whichever modes still carry the heat, so more scattering can raise them.", "Branches are counted from the lowest at each wavevector.", "The phonons' mesh has 405 wavevectors, and a listed mode's share of the heat is that of all its equivalent wavevectors together. The modes nearest Γ also stand for the longer waves that the mesh misses, so their shares, and those of the lowest frequencies, depend on the mesh.", "Tunnelling between branches is in the conductivity, and is left out of the shares of the heat and of the medians.", "The heat capacity and the diffusivity too are the vibrations' alone.", "The supercells' electrons are smeared by 0.2 eV, which weakens any anomaly that comes from the Fermi surface.", "Wavevectors q are in the reciprocal axes of the conventional cell.", "The values leave out spin–orbit coupling.", "The remaining notes are on the crystal's structure and ground state.", "Without a U, r²SCAN can turn an insulating oxide or halide with moments into a metal.", "The magnetic orders were compared without spin–orbit coupling, which is strong on Ir, and can change which is lowest.", "r²SCAN can give a metal moments that are too large, or that the real one lacks, and can choose the wrong order."], "caution": "The crystal's structure or ground state is in some doubt; see the notes after the results.", "structure": {"cell": {"a": 5.27, "c": 9.759}, "sites": [["Ca", "2b", 0, 0, 0], ["Sc", "2c", "1/3", "2/3", 0.25], ["Ir", "2d", "2/3", "1/3", 0.25], ["O", "12i", 0.0279, 0.3771, 0.6409]], "relaxed_in": "r²SCAN", "starting_structure": "a calculated one from the Alexandria database"}, "values": {"conductivity_W_per_m_K": 4.6, "conductivity_by_axis_W_per_m_K": {"a": 5.3, "b": 5.3, "c": 3.0}, "isotopically_pure_conductivity_W_per_m_K": 4.6, "conductivity_in_100_nm_grains_W_per_m_K": 3.1, "conductivity_by_axis_within_one_100_nm_grain_W_per_m_K": {"a": 3.6, "b": 3.6, "c": 2.2}, "frequency_below_which_heat_is_carried_in_100_nm_grains_cm-1": {"50%": 64, "90%": 184}, "percent_of_heat_by_the_lowest_three_branches_in_100_nm_grains": 58, "lattice_thermal_diffusivity_mm2_per_s": 1.9, "isochoric_heat_capacity_MJ_per_m3_K": 2.45, "heat_carriers": {"median_free_path_nm": 31, "median_speed_km_per_s": 2.5, "median_lifetime_ps": 12, "percent_of_heat_capacity_that_carries_half_the_heat": 0.86}, "frequency_below_which_heat_is_carried_cm-1": {"50%": 56, "90%": 136}, "percent_of_heat_by_frequency_cm-1": {"0 to 25": 5, "25 to 50": 26, "50 to 75": 40, "75 to 100": 13, "100 to 125": 5, "125 to 150": 1, "150 to 175": 2, "175 to 200": 2, "200 to 225": 1, "over 225": 5}, "percent_of_heat_by_branch": {"1": 22, "2": 19, "3": 28, "4": 4, "5": 7, "6": 6, "7 to 54": 14}, "modes_that_carry_the_most_heat": [{"branch": 3, "at": "q = (1/9, 0, 0)", "equivalent_wavevectors": 6, "frequency_cm-1": 51, "speed_km_per_s": 6.0, "lifetime_ps": 29, "percent_of_heat": 11.8}, {"branch": 3, "at": "q = (1/9, 0, 1/5)", "equivalent_wavevectors": 12, "frequency_cm-1": 58, "speed_km_per_s": 5.1, "lifetime_ps": 14, "percent_of_heat": 6.6}, {"branch": 1, "at": "q = (1/9, 0, 1/5)", "equivalent_wavevectors": 12, "frequency_cm-1": 27, "speed_km_per_s": 2.5, "lifetime_ps": 46, "percent_of_heat": 5.3}, {"branch": 2, "at": "q = (1/9, 0, 1/5)", "equivalent_wavevectors": 12, "frequency_cm-1": 32, "speed_km_per_s": 3.1, "lifetime_ps": 24, "percent_of_heat": 4.3}, {"branch": 1, "at": "q = (1/9, 0, 0)", "equivalent_wavevectors": 6, "frequency_cm-1": 21, "speed_km_per_s": 2.4, "lifetime_ps": 56, "percent_of_heat": 3.8}, {"branch": 2, "at": "q = (1/9, 0, 0)", "equivalent_wavevectors": 6, "frequency_cm-1": 28, "speed_km_per_s": 3.4, "lifetime_ps": 23, "percent_of_heat": 3.0}, {"branch": 1, "at": "q = (1/9, 0, 2/5)", "equivalent_wavevectors": 12, "frequency_cm-1": 38, "speed_km_per_s": 2.2, "lifetime_ps": 28, "percent_of_heat": 2.1}, {"branch": 3, "at": "q = (0, 0, 1/5)", "equivalent_wavevectors": 2, "frequency_cm-1": 29, "speed_km_per_s": 4.0, "lifetime_ps": 35, "percent_of_heat": 1.9}], "heat_capacity_weighted_anharmonic_linewidth_percent_of_frequency": 2.1, "cubic_forces_at_classical_thermal_displacements_percent_of_harmonic": 17, "four_phonon_percent_of_heat_carrying_phonons_scattering": 5, "tunnelling_percent_of_conductivity": 6}, "ground_state": {"method": "r²SCAN", "program": "dft", "energy_above_hull_meV_per_atom": 92, "magnetic_order": "ferromagnetic"}, "notes_on_the_results": {"notes": ["The conductivity would be 6% higher without four-phonon scattering, and unchanged in the relaxation-time approximation.", "Our own correction for the longest sound waves, which phono3py's mesh samples poorly, gives 15% of the conductivity.", "The grains' walls are taken to scatter every phonon. The conductivity in grains includes 0.27 W/(m K) of tunnelling, which was calculated again with the walls' scattering added to the modes' widths. The values by axis within one grain include tunnelling.", "Tunnelling isn't calculated again for the mean values without four-phonon scattering and with one isotope of each element, but is held at 0.27 W/(m K).", "By the fitted force constants, the lowest optical mode at Γ is 74 cm⁻¹, moving the atoms mostly perpendicular to c, with 59% of its kinetic energy on Ir, 27% on O and 14% on Sc; and the lowest mode of the waves that double the cell, at M, is 48 cm⁻¹, with 43% of its kinetic energy on Ir, 25% on Ca, 18% on O and 15% on Sc. A mode can be low because its atoms are heavy, so these shares needn't show which atom is held most loosely.", "A separate calculation of its harmonic spectrum, by frozen waves, found no imaginary mode at its own wavevectors.", "The remaining notes are on the crystal's structure and ground state.", "The Ir ions lie on a symmetry axis and, by a rough count from the net moment, may have their d level partly filled. Uniform strains that split it led to no clearly lower state, but no run started from a Jahn–Teller distortion that alternates from ion to ion. So r²SCAN could have missed a gap that needs such a distortion, or an order of the orbitals or charges."]}, "run_times": {"this_property": ["Drawing of randomly displaced supercells: 3 s on 4 vCPUs (AMD EPYC).", "r²SCAN single point, 82 runs (spin-polarised): from 26 s (54 atoms, 30 k-points) to 5.0 min (90 atoms, 30 k-points) on 16 vCPUs, summing to 2.5 h.", "phono3py and FourPhonon, phonon Boltzmann transport with three-phonon scattering and randomly sampled four-phonon processes, after a fit of force constants to given forces (18 atoms, 405 three-phonon q-points): 2.9 min on 16 vCPUs (Intel Xeon).", "Together these used 41 vCPU-hours."]}}